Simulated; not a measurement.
{"material": "amorphous Ge₂₅Sb₂₁Se₅₄", "family": "infrared chalcogenide glasses", "design": {"base": "Se", "second": "Sb", "second_percent": 21, "third": "Ge", "third_percent": 25, "fourth": null, "fourth_percent": 0}, "nominal_atomic_percent": {"Ge": 25.0, "Sb": 21.0, "Se": 54.0}, "method": "One cell of this glass, which learned potentials quenched from the melt and DFT then relaxed. One cell's values scatter about the glass's. The melts were cooled under a load, which was chosen to bring six trial glasses near their measured densities. So fast a quench leaves more disorder than a real glass has, and the composition may really crystallise or unmix. VASP then calculated the cells in r²SCAN+rVV10 at one k-point, without spin. A cell counts as relaxed if no force is over 0.15 eV/Å. A learned potential proposes how the ions follow a strain or a field, and directions in which it slides are pinned. That can leave one cell's modulus a fifth too high. The moduli are Voigt's averages, an upper bound. Neighbours are counted within 0.4 Å of the sum of their covalent radii but not across four-membered rings, and their means are over the atoms. The mean bond length averages each kind of bond's median. The formation energy is from the elements' crystals and molecules, whose runs had their own cutoff and k-meshes, with no correction. The electrons' responses are plain r²SCAN's. The spectrum is of independent electrons on a finer mesh, with the empty bands raised by HSE06's shift. Tauc's line is fitted where α is 100,000 to 400,000 per cm. The index is at 1550 nm, from that spectrum alone. The index leaves out the defects' absorption, below the Tauc gap or under 0.25 eV in r²SCAN. A nearly gapless cell's index can be a fifth from the others'.", "check_against_measurements": {"summary": "Against measurements on chalcogenide films and glasses, this method's mean error, and its root-mean-square error in a change, were: density 3% low and 4% (32 cases, and 1 with no value); Young's modulus 14% low and 20% (32 cases); index 7% high and 11% (18 cases); dielectric constant κ 4% high and 24% (8 cases, and 2 with no value); Tauc gap 22% low and 29% (27 cases). Over amorphous materials of all sorts, they were 1% high and 2% for 50 bond lengths, and 1% high and 13% for 53 coordination numbers. Between like materials the Tauc gap did no better than predicting no change. There were too few cases to judge dielectric constant κ. No formation energy or thermal conductivity was compared.", "properties": {"density": {"bar": "met", "least_change_taken_as_resolved": "10%"}, "Young's modulus": {"bar": "missed, with an error in a change of 20%, against a bar of 13% and 44% for predicting no change", "least_change_taken_as_resolved": "22%"}, "refractive index": {"bar": "missed, with an error in a change of 11%, against a bar of 3.5% and 22% for predicting no change", "least_change_taken_as_resolved": "13%"}, "mean bond length": {"bar": "missed, with an error in a change of 2.7% among films, against a bar of 2% and 22% for predicting no change", "least_change_taken_as_resolved": "4%"}, "mean coordination number": {"bar": "missed, with an error in a change of 13% (15% among films), against a bar of 10% and 69% for predicting no change", "least_change_taken_as_resolved": "17%"}}, "failed": {"Tauc gap, between like materials": "an error in a change of 29%, against a bar of 9% and 24% for predicting no change"}}, "atoms_in_the_cell": {"Ge": 24, "Sb": 20, "Se": 52}, "density_g_per_cm3": 4.981, "youngs_modulus_gpa": 19.871, "mean_coordination": 2.771, "mean_bond_length_angstrom": 2.577, "formation_energy_ev_per_atom": -0.145, "static_dielectric_constant": 21.448, "refractive_index": 3.404, "tauc_gap_ev": 1.024, "bulk_modulus_gpa": 16.678, "shear_modulus_gpa": 7.635, "electronic_dielectric_constant": 10.44, "hse06_gap_between_levels_at_gamma_ev": 1.298, "failures": [], "structure_from_the_learned_potential": {"cubic_cell_side_angstrom": 14.053, "positions_angstrom": {"Ge": [[7.713, 7.477, 3.041], [10.874, 12.012, 3.388], [8.882, 11.794, 7.623], [9.814, 5.33, 3.48], [1.011, 4.838, 7.42], [13.232, 7.774, 13.43], [5.32, 11.862, 8.843], [9.286, 7.411, 9.407], [12.301, 5.042, 10.109], [12.522, 10.619, 1.129], [6.964, 8.819, 6.756], [13.537, 7.198, 9.682], [11.658, 13.674, 0.235], [10.843, 1.671, 3.349], [13.2, 6.364, 3.976], [4.486, 1.986, 10.589], [4.178, 2.833, 12.968], [4.569, 4.932, 8.465], [6.579, 12.168, 11.038], [0.802, 8.632, 2.778], [10.387, 9.564, 12.129], [5.597, 10.222, 12.241], [8.58, 0.066, 12.501], [12.335, 13.899, 6.872]], "Sb": [[11.159, 0.946, 10.005], [6.284, 12.068, 5.219], [0.23, 8.504, 7.399], [4.128, 0.875, 2.157], [11.101, 3.366, 7.101], [6.747, 3.614, 3.036], [1.038, 2.315, 1.02], [9.791, 2.44, 12.06], [0.957, 5.509, 12.899], [7.021, 4.828, 11.128], [0.507, 12.585, 9.58], [1.854, 12.32, 2.332], [7.514, 13.949, 2.403], [13.241, 2.831, 9.01], [4.597, 9.377, 3.142], [11.765, 10.098, 7.168], [2.426, 9.478, 11.418], [6.13, 8.111, 13.874], [3.107, 1.433, 7.281], [3.575, 4.749, 4.961]], "Se": [[1.625, 2.873, 12.533], [9.402, 12.868, 0.422], [5.833, 6.937, 4.272], [7.604, 10.107, 8.876], [1.589, 6.362, 10.51], [12.462, 1.784, 5.245], [3.808, 8.009, 0.969], [6.586, 2.656, 9.666], [3.234, 3.394, 2.012], [8.745, 3.653, 4.768], [1.451, 3.299, 5.534], [4.723, 8.69, 10.578], [6.233, 13.913, 12.74], [12.636, 8.654, 3.62], [7.94, 2.171, 1.225], [9.084, 7.546, 11.859], [11.867, 1.853, 13.568], [11.147, 8.651, 0.35], [8.426, 5.704, 1.545], [11.975, 4.756, 2.726], [9.32, 13.937, 4.349], [4.367, 11.87, 1.933], [8.412, 10.525, 5.317], [6.998, 6.454, 9.072], [1.941, 0.026, 0.222], [5.259, 3.483, 6.537], [4.858, 10.19, 6.233], [1.849, 10.444, 8.948], [12.577, 11.843, 5.29], [9.605, 1.409, 7.981], [2.698, 3.196, 9.163], [12.773, 12.011, 13.089], [1.265, 6.281, 2.871], [7.496, 9.425, 1.689], [5.92, 1.292, 4.184], [9.622, 7.459, 4.5], [6.796, 13.385, 7.438], [10.038, 4.95, 9.505], [3.758, 13.992, 9.512], [12.902, 8.937, 11.277], [4.595, 5.128, 12.102], [3.562, 11.499, 12.567], [12.503, 13.799, 2.474], [12.436, 5.076, 12.527], [8.959, 12.512, 10.782], [2.991, 6.455, 6.932], [13.006, 6.143, 6.336], [12.132, 11.648, 9.19], [0.862, 13.63, 7.227], [2.19, 9.726, 4.299], [0.753, 9.639, 0.604], [2.349, 0.26, 3.949]]}}, "structure_relaxed_by_dft": {"cubic_cell_side_angstrom": 14.03, "positions_angstrom": {"Ge": [[7.729, 7.523, 3.086], [10.798, 11.973, 3.396], [8.844, 11.756, 7.543], [9.826, 5.337, 3.501], [1.098, 4.823, 7.443], [13.087, 7.612, 13.608], [5.094, 12.001, 8.908], [9.301, 7.475, 9.249], [12.289, 5.085, 10.116], [12.598, 10.629, 1.134], [6.924, 8.758, 6.857], [13.566, 7.194, 9.657], [11.603, 13.655, 0.258], [10.812, 1.635, 3.387], [13.178, 6.333, 3.984], [4.57, 1.991, 10.664], [4.119, 2.86, 13.011], [4.41, 5.218, 8.512], [6.576, 12.053, 10.955], [0.884, 8.643, 2.814], [10.481, 9.616, 11.961], [5.574, 10.087, 12.117], [8.5, 0.063, 12.504], [12.331, 13.825, 6.907]], "Sb": [[11.117, 0.957, 9.932], [6.035, 11.919, 5.301], [0.056, 8.525, 7.354], [3.821, 0.958, 1.842], [11.158, 3.342, 7.077], [6.75, 3.542, 3.201], [0.69, 2.894, 0.878], [9.731, 2.425, 12.006], [0.824, 5.294, 13.258], [7.063, 4.895, 11.076], [0.575, 12.45, 9.54], [1.838, 12.262, 2.212], [7.366, 13.945, 2.542], [13.253, 2.835, 9.094], [4.641, 9.496, 3.058], [11.636, 10.112, 7.162], [2.455, 9.121, 11.191], [6.207, 8.046, 13.862], [3.35, 1.637, 7.149], [3.719, 4.801, 4.887]], "Se": [[1.588, 2.85, 12.376], [9.36, 12.837, 0.408], [5.935, 7.047, 4.463], [7.795, 10.057, 8.927], [1.72, 6.434, 10.123], [12.515, 1.72, 5.26], [3.918, 7.864, 1.058], [6.724, 2.592, 9.793], [2.985, 3.516, 1.888], [8.819, 3.663, 4.857], [1.65, 3.221, 5.528], [4.829, 8.484, 10.422], [6.16, 13.79, 12.719], [12.658, 8.625, 3.61], [7.909, 2.157, 1.32], [9.06, 7.645, 11.721], [11.771, 1.86, 13.568], [11.02, 8.796, 0.319], [8.414, 5.726, 1.591], [11.977, 4.763, 2.672], [9.302, 13.865, 4.408], [4.346, 11.762, 1.671], [8.24, 10.474, 5.262], [7.049, 6.353, 8.857], [1.89, 0.027, 0.274], [5.35, 3.646, 6.633], [4.752, 10.078, 6.516], [1.786, 10.252, 8.751], [12.534, 11.8, 5.287], [9.569, 1.42, 7.913], [2.779, 3.236, 9.144], [12.871, 12.068, 13.119], [1.315, 6.28, 2.989], [7.455, 9.481, 1.714], [5.92, 1.304, 4.29], [9.67, 7.468, 4.535], [6.689, 13.337, 7.466], [10.041, 4.962, 9.444], [3.736, 0.015, 9.567], [13.048, 8.817, 11.407], [4.648, 5.138, 12.142], [3.51, 11.299, 12.332], [12.456, 13.76, 2.496], [12.304, 5.057, 12.52], [8.934, 12.571, 10.718], [2.95, 6.508, 6.768], [12.899, 5.98, 6.298], [12.147, 11.549, 9.246], [0.852, 13.7, 7.278], [2.271, 9.767, 4.312], [0.8, 9.523, 0.58], [2.429, 0.134, 3.905]]}}, "run_times": ["melt and quench on a learned NEP in LAMMPS, and an anneal on PET-MAD-S 1.6, 6 runs (96 to 104 atoms): 1,129 to 1,250 s each on 4 vCPUs (AMD EPYC).", "r²SCAN+rVV10 relaxation in VASP, 6 runs (96 to 104 atoms): 966 to 2,566 s each on 16 vCPUs (AMD EPYC, Intel Xeon).", "r²SCAN response to a field in VASP, 4 runs (96 to 104 atoms): 1,918 to 2,764 s each on 16 vCPUs (AMD EPYC, Intel Xeon).", "r²SCAN+rVV10 force constants in VASP, 4 runs (96 to 104 atoms): 573 to 796 s each on 16 vCPUs (AMD EPYC).", "r²SCAN+rVV10 elastic constants in VASP, 6 runs (96 to 104 atoms): 739 to 1,264 s each on 16 vCPUs (AMD EPYC, Intel Xeon).", "HSE06 levels in VASP, 4 runs (96 to 104 atoms): 164 to 186 s each on 16 vCPUs (AMD EPYC).", "r²SCAN optical spectrum in VASP, 4 runs (96 to 104 atoms): 365 to 887 s each on 16 vCPUs (AMD EPYC, Intel Xeon)."]}